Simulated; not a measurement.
{"formula": "Bi2FeO6", "space_group": "P4_2/mnm", "property": "Bader charges", "method": {"name": "r²SCAN+U (U = 2.5 eV on Fe), with Bader's analysis of the density", "program": "our DFT code", "known_error": "In our tests on over 100 crystals, our DFT code's and VASP's mean charges of an element differed by 0.01 e in the median, and by about 0.3 e at most, in perchlorates, where our DFT code's match a calculation with all the electrons."}, "notes": ["A Bader charge is not an oxidation state: in a salt it's usually smaller, and in an alloy it also counts how the atoms share the space.", "Our own script averages the atoms' charges, and gives any maximum of the density on a bond between two like atoms of a non-metal or metalloid to those atoms.", "Electrons between the atoms, as in an electride, count as an atom's unless the density has a maximum there.", "The values leave out spin–orbit coupling.", "The remaining notes are on the crystal's structure and ground state.", "r²SCAN+U can choose the wrong magnetic order, or give one to a crystal that really has none."], "caution": "The crystal's structure or ground state is in some doubt; see the notes after the results.", "values": {"mean_charges_e": {"Bi": 2.45, "Fe": 1.95, "O": -1.14}, "mean_basin_volumes_Å3": {"Bi": 13.9, "Fe": 8.0, "O": 13.7}}, "structure": {"cell": {"a": 4.876, "c": 9.916}, "sites": [["Bi", "4e", 0, 0, 0.3335], ["Fe", "2a", 0, 0, 0], ["O", "4f", 0.2962, 0.2962, 0], ["O", "8j", 0.3122, 0.3122, 0.3415]], "relaxed_in": "r²SCAN+U (U = 2.5 eV on Fe)", "starting_structure": "a guess, made by putting other elements into another crystal's structure, and relaxing or resizing it with learned potentials"}, "ground_state": {"method": "r²SCAN+U", "program": "our DFT code", "energy_above_hull_meV_per_atom": 65, "magnetic_order": "ferromagnetic"}, "notes_on_the_results": {"notes": ["The remaining notes are on the crystal's structure and ground state.", "The crystal comes out as a metal with its U, which suits insulators: a U favours moments, and an order of charges or orbitals that would open a gap can be missed."]}, "run_times": {"this_property": ["Our DFT code, r²SCAN+U single point with Bader charges (18 atoms, 864 k-points, spin-polarised): 50 s on 16 vCPUs (AMD EPYC)."]}}